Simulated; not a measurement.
{"material": "amorphous As₁₁Sb₁₀Se₇₉", "nominal_atomic_percent": {"As": 11.0, "Sb": 10.0, "Se": 79.0}, "how_its_cells_were_made": "A learned potential (a NEP) cooled 6 melts of about 100 atoms (starting temperature 1200 K) at 0.7 K/ps, under 0.3 GPa, and another, PET-MAD, annealed them. VASP, in r²SCAN+rVV10 without spin, then relaxed each glass's atoms and volume at 0 K. The melts were cooled under a load, which was chosen to bring six trial glasses near their measured densities. So fast a quench leaves more disorder than a real glass has, and the composition may really crystallise or unmix.", "cell": "Number 1 of 5. One cell's values scatter about the glass's.", "atoms_in_the_cell": {"As": 10, "Sb": 10, "Se": 77}, "structure": {"method": "A learned potential's quench, last relaxed in r²SCAN+rVV10 by our DFT code.", "cubic_cell_side_angstrom": 14.406, "positions_angstrom": {"As": [[13.46, 8.44, 3.55], [0.83, 1.17, 1.77], [12.77, 13.66, 3.53], [2.49, 9.48, 11.73], [5.55, 0.86, 9.68], [11.27, 11.77, 0.46], [9.6, 12.91, 4.26], [6.67, 6.83, 11.85], [4.41, 9.74, 3.92], [11.45, 2.18, 13.71]], "Sb": [[13.09, 13.51, 9.39], [2.66, 6.45, 3.84], [12.32, 10.31, 11.33], [10.69, 0.45, 7.05], [4.09, 5.48, 10.1], [7.98, 12.69, 9.0], [8.21, 0.94, 1.36], [2.21, 11.07, 6.59], [5.16, 2.81, 0.79], [5.4, 12.1, 0.99]], "Se": [[7.73, 4.76, 6.88], [13.51, 1.56, 3.38], [2.51, 2.6, 2.83], [4.61, 2.01, 11.61], [3.68, 11.91, 4.67], [9.61, 7.88, 7.41], [4.05, 14.34, 0.29], [7.92, 11.16, 12.73], [2.27, 8.67, 9.38], [5.56, 10.74, 13.19], [13.68, 4.08, 10.19], [1.42, 12.35, 13.49], [7.03, 8.62, 1.85], [2.61, 5.65, 1.3], [2.64, 10.8, 0.25], [10.34, 12.27, 6.43], [4.46, 8.33, 5.88], [12.9, 8.77, 5.85], [4.44, 5.28, 7.49], [12.48, 10.98, 8.81], [9.96, 0.87, 4.4], [0.4, 2.81, 0.01], [14.0, 6.06, 3.3], [2.82, 3.16, 10.64], [7.19, 12.94, 4.63], [3.04, 14.0, 12.61], [6.11, 4.95, 2.07], [11.02, 3.1, 7.52], [6.82, 13.76, 11.04], [11.15, 12.79, 12.6], [13.53, 7.97, 11.39], [0.36, 12.31, 3.32], [12.24, 5.03, 11.78], [14.3, 11.4, 5.43], [11.44, 6.92, 6.28], [10.27, 8.61, 11.35], [7.15, 10.64, 5.22], [0.91, 8.08, 12.89], [13.63, 1.51, 12.86], [12.2, 8.34, 0.39], [2.27, 2.33, 6.57], [1.6, 6.51, 9.83], [9.66, 5.69, 2.48], [13.35, 0.19, 7.08], [9.66, 3.84, 5.82], [5.91, 1.13, 2.65], [7.93, 12.79, 0.79], [12.33, 13.8, 1.17], [11.29, 8.58, 2.55], [5.83, 11.28, 8.22], [8.04, 3.98, 2.92], [6.59, 4.68, 10.82], [4.49, 2.99, 7.17], [5.28, 7.97, 10.29], [4.84, 5.79, 13.12], [7.65, 0.47, 7.4], [13.52, 4.55, 5.06], [12.74, 5.6, 8.48], [5.25, 6.68, 4.28], [13.28, 10.44, 0.23], [9.43, 6.12, 0.22], [3.78, 7.39, 0.19], [10.52, 3.44, 11.88], [7.96, 6.93, 6.03], [9.9, 0.4, 13.06], [2.81, 1.13, 4.68], [3.97, 11.97, 9.46], [7.48, 2.19, 9.01], [8.33, 9.8, 10.75], [8.58, 8.47, 0.18], [8.41, 9.42, 3.72], [0.99, 11.32, 11.24], [2.59, 13.24, 7.99], [7.29, 2.3, 13.77], [0.18, 5.34, 7.0], [2.29, 8.9, 3.02], [10.71, 0.05, 9.69]]}}, "density": {"method": "The volume that VASP's r²SCAN+rVV10 gave after the learned potential's quench.", "known_error": "It was about 4% under the measured density in 32 chalcogenide glasses and films.", "g_per_cm3": 4.47}, "thermal_conductivity": {"method": "Calculated by the harmonic theory of Allen and Feldman, in r²SCAN+rVV10 without spin, by our plane-wave PAW DFT code. That relaxed the cell's atoms again at its volume, to 0.003 eV/Å, and found its force constants by perturbation theory, at 300 eV and Γ. They were interpolated to 4×4×4 wavevectors, with the long-ranged forces of the Born charges. A mode's diffusivity sums its couplings to the others by the heat flux, and we gave that sum's delta function a Gaussian's standard deviation of 0.36 meV, which is four spacings of the lower half of the modes. The modes have Bose–Einstein statistics, and the structure is frozen at every temperature. Anharmonicity, the long free paths of sound waves, any electrons' heat and a film's interfaces are left out.", "known_error": "It usually reads low, and it failed its check on changes. For about 35 chalcogenide glasses and films at room temperature, it gave a median of about 0.75 of the measured value, and 0.6 to 1.15 for eight in ten. Most bulk selenides read about 0.7, as did Ge₂Sb₂Te₅, the best-measured film, while one laboratory's films and two Te-rich glasses mostly read high. It followed the changes among bulk Ge–Ga–Se glasses, but among like tellurides it did worse than assuming none. Other temperatures are unchecked, and many such glasses soften or crystallise below 600 K.", "at_300_k_w_per_m_k": 0.132, "along_x_y_and_z_at_300_k_w_per_m_k": [0.129, 0.142, 0.125], "by_temperature_w_per_m_k": {"100 K": 0.122, "150 K": 0.128, "200 K": 0.13, "250 K": 0.132, "300 K": 0.132, "400 K": 0.133, "500 K": 0.133, "600 K": 0.133}}, "notes_on_the_results": {"remarks": ["One melt gave no relaxation. The relaxation stalled."]}, "run_times": ["r²SCAN+rVV10 relaxation, perturbation theory with a field and Allen–Feldman sums in our DFT code (97 atoms): 1,130 s on 16 vCPUs (AMD EPYC)."]}